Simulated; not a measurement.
{"step": "iPr-amd* → CH3CH(CH3)NCCH3* + CH3CH(CH3)N*", "abbreviations": {"iPr-amd": "N,N'-diisopropylacetamidinate, C8H17N2"}, "face": "η₂-CuAl(001)", "about": "Part of a network of reactions for the thermal atomic layer deposition of CuAl on itself. The slab was cut from the crystal at rev-vdW-DF2's lattice (a = 12.064, b = 4.085, c = 6.914 Å), and is 11.3 Å thick, with its lowest 70% of atoms held and Al and Cu outermost. That cell is monoclinic, with β = 124.9°. In rev-vdW-DF2 it had the lowest surface energy of 43 endings of 6 low-index faces that aren't polar, each in its smallest cell, at chemical potentials midway between those of the film's equilibria with its two neighbouring solids. In rev-vdW-DF2's tests of this slab with Cl, CO and an adatom, a finer k-mesh than the energies' moved an energy of adsorption by up to 0.02 eV (1.6%), a wider cell (where the site was the same) by 0.01 eV (1.1%), and more held layers by 0.05 eV (3.6%), where the percentages are of those energies' mean size. The film is taken to be this form of the crystal, though it may grow in another, or be amorphous.", "method": "Plane-wave PAW DFT in our DFT code. rev-vdW-DF2 made the structures and vibrations, from starts that learned potentials proposed, and r²SCAN+rVV10, optB88-vdW and RPBE are single points on those structures. optB88-vdW is close kin to rev-vdW-DF2, so their agreement shows little, and RPBE has no dispersion, so it binds large fragments too weakly. A star marks what is adsorbed. Each fragment is alone in its cell on a clean face, where a film that grows is crowded and rough. Energies are electronic, with no zero-point energy unless they say so. The slab is Al72Cu66, with its lowest 96 atoms held, in a cell of 1.48 nm² by 30 Å, with a dipole correction. Its k-mesh is 2×2 shifted for structures and 3×3 shifted for energies, which are extrapolated from a Gaussian smearing of 0.2 eV. Each energy had a search for lower electronic states. rev-vdW-DF2's also tested for a magnet, and the other methods have spin only where it found one. Wavenumbers are with the slab held still, so by the reduced mass the stretch of a bond to one of its atoms is too low, by up to about half where that atom is much the lighter. Reactants and products are each at their lowest found, and apart, from runs that aren't among those timed here. Atoms count as bonded within 1.22 times the sum of their covalent radii plus 0.1 Å, and hollows of different stacking aren't told apart.", "search": "The learned potential PET-MAD began 18 scans and 40 guesses with the bonds half made, and refined the lowest, which it also tried at 24 other places. Another learned potential climbed from 32 copies of the lowest tops. DFT tried 4 of the lowest paths, and a lower one may exist. Moves between sites and conformers are taken to be faster than the step. One calculator jumped between all these structures, which is the likely cause of any warning on its trajectory's energy.", "known_errors": ["Against 15 barriers of small molecules on Ru, Rh, Ir and NiAl, derived from measurements (three are those of functionals that match molecular beams, one of them RPBE), the mean absolute error was 0.41 eV (46% of the mean size) in rev-vdW-DF2, 0.50 (55%) in r²SCAN+rVV10, 0.35 (39%) in optB88-vdW and 0.16 (18%) in RPBE. On average rev-vdW-DF2 put the 7 from the gas 0.56 eV (77%) too low, the 5 splittings on the surface 0.29 eV (31%) too low and the 3 recombinations 0.28 eV (22%) too high. In rev-vdW-DF2, 29 differences between them of over 0.2 eV (0.87 on average) were 58% off, and 86% had the right sign. So rev-vdW-DF2 missed our pass mark (0.2 eV and 25%, with differences under 50% off and 85% right in sign). RPBE met it. Trends between faces are barely tested. No measured case had a halogen, a precursor or a large ligand, or was on Mo or a silicide.", "A random 162 steps were searched again on PET-MAD alone, about three times as hard and from another seed. In rev-vdW-DF2 its top was over 0.1 eV lower (about 14% of a typical barrier) in 24, and that much higher in 11. Only 10 of the lower ones were converged saddles that lead to the products, and those were at most 0.5 eV lower.", "As a test of the program alone, VASP made r²SCAN+rVV10 single points on the same structures for 1099 steps of smaller fragments without spin. Its barriers differed from our DFT code's by a mean 0.004 eV (0.6% of their mean size), and by at most 0.03."], "outcome": "The top is a saddle that was converged on DFT's forces, with a negative curvature along its mode. DFT relaxations from its two sides gave the structures before and after it. Those could stop at 0.05 eV/Å, so either may be a shelf and no true minimum.", "top_above_the_reactants_eV": {"rev-vdW-DF2": 1.14, "r²SCAN+rVV10": 1.31, "optB88-vdW": 1.08, "RPBE": 1.43, "range": "0.35 eV, 28% of their mean size (0.23 eV without RPBE)"}, "reaction_energy_eV": {"rev-vdW-DF2": 0.15, "r²SCAN+rVV10": 0.15, "optB88-vdW": 0.06, "RPBE": 0.15, "range": "0.09 eV, 71% of their mean size (0.09 eV without RPBE)", "signs": "agree"}, "rates": {"about": "By transition-state theory, at kT/h over the highest in free energy of the top and the two sides, with no tunnelling, diffusion or count of equivalent paths. Where two fragments meet, a constant is per site, and is to be multiplied by both coverages. The adsorbate's atoms vibrate harmonically on a rigid slab, with imaginary modes and those under 50 cm⁻¹ raised to that, which understates the entropy of what is loosely bound.", "°C": [200, 300, 400], "forward": {"rev-vdW-DF2_zero_point_change_to_the_top_eV": -0.11, "rev-vdW-DF2_prefactor_over_the_top_at_300_°C_per_s": "1.4e+12", "log10_rate_constant_per_s": {"rev-vdW-DF2": [1.1, 3.1, 4.5], "r²SCAN+rVV10": [-0.7, 1.6, 3.2], "optB88-vdW": [1.8, 3.6, 5.0], "RPBE": [-1.9, 0.6, 2.3], "range": [3.7, 3.0, 2.7], "range_without_RPBE": [2.5, 2.0, 1.8]}}, "backward": {"rev-vdW-DF2_zero_point_change_to_the_top_eV": -0.01, "rev-vdW-DF2_prefactor_over_the_top_at_300_°C_per_s": "3.5e+11", "log10_rate_constant_per_s": {"rev-vdW-DF2": [1.1, 2.9, 4.2], "r²SCAN+rVV10": [-0.7, 1.4, 2.9], "optB88-vdW": [0.8, 2.7, 4.0], "RPBE": [-2.0, 0.3, 2.0], "range": [3.1, 2.6, 2.2], "range_without_RPBE": [1.8, 1.5, 1.3]}}}, "in_rev-vdW-DF2": {"apart": {"iPr-amd*": "N to 1 Al (×2)", "CH3CH(CH3)N*": "N to 2 Al and 1 Cu", "CH3CH(CH3)NCCH3*": "C to 1 Al; N to 1 Al"}, "along_the_path": {"before": {"eV_against_the_top_on_the_structures_mesh": -0.19, "parting_C5–N17_Å": 1.53, "bonded": "C to 1 Cu; N to 1 Al; N to 2 Al"}, "top": {"eV_against_the_top_on_the_structures_mesh": 0.0, "parting_C5–N17_Å": 1.95, "bonded": "C to 1 Al and 1 Cu; N to 1 Al; N to 2 Al"}, "after": {"eV_against_the_top_on_the_structures_mesh": -0.53, "parting_C5–N17_Å": 3.13, "bonded": "C to 1 Al and 1 Cu; N to 1 Al; N to 2 Al"}}, "at_the_top": {"bonds_to_the_slab_Å": {"C5–Cu(s)": [2.12], "C5–Al(s)": [2.52], "N6–Al(s)": [1.86], "N17–Al(s)": [1.92, 2.02]}, "own_bonds_Å": {"C1–C5": 1.51, "C5–N6": 1.37, "N6–C7": 1.47, "C7–C9": 1.53, "C7–C13": 1.53, "N17–C18": 1.49, "C18–C20": 1.53, "C18–C24": 1.53}, "bader_charge_e": -1.99, "bader_charges_e": {"C1": 0.03, "C5": 0.32, "N6": -1.4, "C7": 0.36, "C9": 0.01, "C13": 0.02, "N17": -1.51, "C18": 0.31, "C20": 0.01, "C24": 0.02}, "work_function_eV": {"clean": 4.1, "with_it": 3.7}, "d_band_centre_of_the_bonded_atoms_when_clean_eV": -3.42, "largest_move_of_a_slab_atom_Å": 0.73, "wavenumbers_cm-1": "278i 55 70 81 91 93 115 153 177 199 227 230 242 253 265 268 271 337 340 345 396 406 449 503 576 582 646 795 829 878 890 899 917 923 930 968 996 1052 1090 1104 1111 1131 1145 1159 1252 1286 1292 1307 1308 1337 1343 1346 1358 1365 1416 1420 1423 1426 1429 1439 1440 1444 1447 1454 2703 2901 2915 2923 2924 2925 2937 2969 2976 2985 2988 2991 3006 3006 3010 3015 3024", "structure_Å": "C1 0.00 0.00 2.99; H2 0.72 0.83 3.11; H3 0.58 -0.91 2.82; H4 -0.55 -0.11 3.94; C5 -0.89 0.32 1.81; N6 -1.77 1.36 1.90; C7 -2.29 1.89 3.17; H8 -2.26 1.09 3.92; C9 -3.75 2.32 3.01; H10 -4.38 1.49 2.66; H11 -4.15 2.70 3.96; H12 -3.82 3.14 2.27; C13 -1.44 3.07 3.66; H14 -0.39 2.77 3.80; H15 -1.82 3.45 4.63; H16 -1.47 3.89 2.93; N17 -1.91 -1.32 1.50; C18 -2.35 -2.24 2.58; H19 -2.97 -3.01 2.06; C20 -1.23 -3.02 3.28; H21 -1.68 -3.85 3.86; H22 -0.66 -2.40 3.98; H23 -0.53 -3.46 2.56; C24 -3.28 -1.57 3.59; H25 -2.74 -0.86 4.24; H26 -4.09 -1.02 3.08; H27 -3.75 -2.33 4.24; Cu(s) 0.27 0.48 0.04; Al(s) -1.75 2.01 0.16; Al(s) -3.44 -0.93 0.24; Al(s) -0.61 -1.86 0.19"}}, "notes": ["Whatever has over nine atoms other than H is in a wider cell than the rest. Each energy is taken against its own cell's clean slab."], "run_times": ["a search for a fragment's poses with the learned potential PET-MAD (165 atoms): 2,025 s on 16 vCPUs (Intel Xeon).", "a search for a step's saddles with the learned potential PET-MAD (165 atoms): 1,149 s on 16 vCPUs (AMD EPYC).", "rev-vdW-DF2 search for a saddle and its ends in our DFT code, with the learned potential PET-MAD choosing the steps, 2 runs (165 atoms): 1,522 to 4,072 s each on 16 vCPUs (Intel Xeon).", "rev-vdW-DF2 relaxation of a slab in our DFT code (138 atoms): 83 s on 16 vCPUs (AMD EPYC).", "rev-vdW-DF2 single point on a slab in our DFT code, with a search for lower electronic states, 3 runs (138 to 165 atoms): 58 to 1,287 s each on 16 vCPUs (AMD EPYC, Intel Xeon).", "r²SCAN+rVV10 single point on a slab in our DFT code, with a search for lower electronic states, 2 runs (138 to 165 atoms): 311 to 804 s each on 16 vCPUs (AMD EPYC, Intel Xeon).", "optB88-vdW single point on a slab in our DFT code, with a search for lower electronic states, 2 runs (138 to 165 atoms): 224 to 238 s each on 16 vCPUs (Intel Xeon).", "RPBE single point on a slab in our DFT code, with a search for lower electronic states, 2 runs (138 to 165 atoms): 98 to 166 s each on 16 vCPUs (AMD EPYC, Intel Xeon).", "searches for saddles and their ends with a learned potential, and not DFT (165 atoms): 9 s on one shared H100.", "rev-vdW-DF2 force constants of an adsorbate by finite differences in our DFT code, 5 runs (165 atoms): 1,064 to 2,032 s each on 16 vCPUs (AMD EPYC, Intel Xeon)."]}